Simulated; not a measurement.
{"formula": "Sb6O5F8", "space_group": "P1", "property": "refractive index and optical absorption", "method": {"name": "r²SCAN+rVV10 by independent particles, moved to HSE06's gap, without excitons, local fields, phonons or spin–orbit coupling", "program": "dft", "known_error": "In our tests on 54 crystals with direct gaps over 1.2 eV, it missed the refractive index measured below the gap by 3% on average, while Abbe numbers were about a quarter too high, and absorption near the edge was often only half the measured."}, "notes": ["Local fields would lower the index and the absorption most for light polarised perpendicular to its chains. If p, d or f levels of Sb form a band edge, spin–orbit coupling mixes them, which can brighten a weak or forbidden transition, though not one that parity forbids, and can shrink the spread between polarisations.", "The remaining notes are on the crystal's structure and ground state.", "The gap in r²SCAN+rVV10 is typically 20 to 30% too narrow, by our tests."], "caution": "The crystal's structure or ground state is in some doubt; see the notes after the results.", "values": {"refractive_index_at_long_wavelengths": 1.86, "electronic_permittivity": 3.46, "refractive_index_at_589_nm": 1.91, "refractive_index_at_589_nm_by_polarisation": {"nearly perpendicular to the ac plane": 1.87, "at 11° from c": 1.88, "nearly perpendicular to the bc plane": 1.97}, "birefringence_at_long_wavelengths": 0.086, "birefringence_at_589_nm": 0.096, "abbe_number": 26, "onset_of_direct_absorption_at_1_per_μm_eV": 4.39, "onset_above_band_gap_eV": 0.07, "onset_of_direct_absorption_at_10_per_μm_eV": 4.98, "direct_absorption_at_589_nm_per_μm": 0, "efficiency_of_an_ideal_solar_cell_0.5_μm_thick_by_direct_absorption_percent": 0.0}, "structure": {"cell": {"a": 4.159, "b": 5.947, "c": 13.111, "alpha": 83.32, "beta": 86.01, "gamma": 87.27}, "sites": [["Sb", "1a", 0, 0, 0], ["Sb", "1a", 0.0395, 1.0532, 0.2966], ["Sb", "1a", 0.4581, 0.4065, 0.8203], ["Sb", "1a", 0.5528, 0.3713, 0.142], ["Sb", "1a", 0.5599, 0.5384, 0.4972], ["Sb", "1a", 0.9662, 0.9947, 0.6958], ["O", "1a", 0.0618, 0.2623, 0.1582], ["O", "1a", 0.1014, 0.2141, 0.8782], ["O", "1a", 0.5921, 0.195, 0.722], ["O", "1a", 0.5546, 0.0978, 0.2433], ["O", "1a", 0.6017, 0.1884, 0.0221], ["F", "1a", 0.0708, 0.7775, 0.2305], ["F", "1a", 0.1358, 0.5195, 0.719], ["F", "1a", 0.0448, 0.5969, 0.4645], ["F", "1a", 0.5324, 0.8489, 0.4355], ["F", "1a", 0.6546, 0.8001, 0.6428], ["F", "1a", 0.588, 0.4421, 0.3608], ["F", "1a", 0.745, 0.8418, 0.9067], ["F", "1a", 1.0288, 0.1523, 0.5576]], "relaxed_in": "r²SCAN+rVV10", "starting_structure": "a calculated one from the Alexandria database"}, "ground_state": {"method": "r²SCAN+rVV10", "program": "dft", "energy_above_hull_meV_per_atom": 56, "magnetic_order": "none"}, "notes_on_the_results": {"notes": ["Every transition is moved up by 0.77 eV, which makes the least direct gap 4.39 eV, as in HSE06. The band gap in HSE06 is 4.33 eV, and without phonons nothing is absorbed between the two.", "The transition across r²SCAN+rVV10's least direct gap, at Γ, is weak: its Kane energy 2|p|²/m is 0.37 eV, as a mean over polarisations. The first transition at that point whose mean Kane energy is 1 eV or more lies 1.41 eV higher.", "Some polarisation reaches 1 per μm at 4.39 eV, and at 4.71 eV all of them do, a spread of 0.32 eV. The first polarisation lies at 17° from b and the last at 44° from c, 82° apart.", "Up to 11 eV, the mean ε₂, smoothed by 0.1 eV, has a peak of 4.4 at 7.0 eV.", "The onsets share the error of HSE06's gap. In our tests on crystals other than halides to which it gave 4 to 6 eV, HSE06 missed 14 measured band gaps by 0.4 eV on average, nearly always too narrow, and 28 edges of absorption by as much, either way.", "The remaining notes are on the crystal's structure and ground state.", "The crystal's relaxation moved far from the starting structure.", "Started from a learned potential's guess instead, DFT relaxes the crystal into another form, with space group P1 and 16.87 Å³ per atom, which is 11 meV per atom lower.", "Another structure of this formula, one from the Materials Project in space group P2_1/c, lies 21 meV per atom below the crystal."]}, "run_times": {"this_property": ["HSE06 single point with band energies (19 atoms, 18 k-points, bands at 8 k-points): 32 s on 16 vCPUs (AMD EPYC).", "r²SCAN+rVV10 single point with independent-particle optics (19 atoms, 60 k-points, 30-point k-mesh for the optics, 153 bands, k·p interpolation between the k-points): 38 s on 16 vCPUs (AMD EPYC).", "r²SCAN+rVV10 single point with independent-particle optics (19 atoms, 60 k-points, 1 k-point for the optics, 36 empty bands): 33 s on 16 vCPUs (AMD EPYC).", "Together these used 27 vCPU-minutes."]}}